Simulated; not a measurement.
{"formula": "AmGeF7", "space_group": "P2_1", "property": "band gap", "method": {"name": "HSE06, without phonons or spin–orbit coupling", "program": "our DFT code", "known_error": "We have no test on such magnets, and in our tests on four magnetic dioxides of actinides HSE06 missed the measured gap by 0.3 eV on average."}, "notes": ["With americium this gap may depend on the code: in our one test, of its diiodide, VASP's was 0.4 eV narrower than our DFT code's.", "HSE06 with spin–orbit coupling isn't set up here for magnets.", "Spin–orbit coupling, which is left out, splits a partly filled f shell, and may change this gap markedly.", "The remaining notes are on the crystal's structure and ground state.", "Nearly all the compounds of Am from which the hull is built are copies of like elements' compounds, so a missing competing phase is likelier than usual.", "A partly filled 5f shell has several states in r²SCAN, and a calculation can end in one that is up to 0.1 eV per atom above the lowest, with another gap and another ranking of the magnetic orders. In our tests against measurement, r²SCAN bound trivalent americium too weakly, by about 0.8 eV for each Am atom, and tetravalent by 0.4. So it can make americium divalent where it really isn't.", "The ground state's moments on americium are the spins alone, without the orbital moments that spin–orbit coupling brings. In trivalent americium, the usual kind, the orbital moment cancels the spin, so americium may really have no moment.", "r²SCAN puts the filled 5f levels of americium too high and the empty ones too low, so the real gap may be much wider than r²SCAN's, as it was by 1.5 to 2 eV in our tests of three dioxides.", "The ground state's two gaps alone don't show whether spin–orbit coupling has inverted the bands.", "r²SCAN can choose the wrong magnetic order, or give one to a crystal that really has none."], "caution": "The crystal's structure or ground state is in some doubt; see the notes after the results.", "structure": {"cell": {"a": 6.095, "b": 5.398, "c": 8.05, "beta": 102.1}, "sites": [["Am", "2a", 0.1599, 0, 0.1895], ["Ge", "2a", 0.3092, 0.0159, 0.7217], ["F", "2a", 0.0875, 0.6312, 0.0439], ["F", "2a", 0.0956, 0.7839, 0.7147], ["F", "2a", 0.098, 0.256, 0.695], ["F", "2a", 0.2723, 0.0002, 0.4947], ["F", "2a", 0.3495, 0.0349, 0.949], ["F", "2a", 0.4842, 0.754, 0.274], ["F", "2a", 0.4719, 0.2869, 0.2583]], "relaxed_in": "r²SCAN", "starting_structure": "a guess, made by putting other elements into another crystal's structure, with its cell estimated from like compounds, by learned potentials and a fit to DFT's volumes"}, "values": {"band_gap_eV": 3.66, "gap_type": "direct", "valence_top_at": "Γ", "conduction_bottom_at": "Γ", "least_direct_gap_eV": 3.66, "band_gap_with_spin_orbit_eV": null}, "ground_state": {"method": "r²SCAN", "program": "our DFT code", "energy_above_hull_meV_per_atom": 0, "band_gap_eV": 0.77, "band_gap_with_spin_orbit_eV": 0.43, "magnetic_order": "ferromagnetic", "kind_of_order_is_decided_in_this_method": false}, "notes_on_the_results": {"notes": ["Both edges belong to the majority spin.", "The remaining notes are on the crystal's structure and ground state.", "The magnetic order is undecided, since the lowest states are too close to rank with confidence."]}, "run_times": {"this_property": ["Our DFT code, HSE06 single point with band energies, 2 runs (18 atoms, 36 k-points, bands at 6 k-points, spin-polarised): 4.6 to 11 min each on 16 vCPUs.", "Our DFT code, PBEsol+U single point, 2 runs (18 atoms, 12 k-points, spin-polarised): 27 to 47 s each on 4 vCPUs (Intel Xeon).", "Our DFT code, PBEsol+U search for the lowest filling of the orbitals (18 atoms, 12 k-points, spin-polarised, light settings): 2.1 min on 4 vCPUs (Intel Xeon).", "Together these used 4.3 vCPU-hours."]}}